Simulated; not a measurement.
{"conductor": "Al3Sc (L12)", "boundary": "Σ3 (112)[1-10] symmetric tilt boundary", "disorientation_deg": 60.0, "guest": "Cu in place of Sc", "series": ["The resistance that guests add to the Σ3 (112)[1-10] symmetric tilt boundary of Al3Sc (L12)", "The resistance that Cu adds to conductors' grain boundaries"], "method": "Landauer transmission at zero bias between two semi-infinite perfect crystals, from plane-wave PAW DFT in our DFT code, in r²SCAN, PBEsol and LAK (the meta-GGA of Lebeda, Aschebrock and Kümmel), all on one structure. The junction's potential comes from a slab of 236 atoms, with about 15 Å or more of each crystal, k-points that span 38 Å or more, a Gaussian smearing of 0.1 eV and no search for lower electronic states. Each crystal's potential comes from a bulk run of its own. The plane waves fade out smoothly around 450 eV in r²SCAN, 360 eV in PBEsol and 570 eV in LAK. The conductance per area, G, is averaged over the electrons' energies at 300 K, with the atoms at rest, and is summed over 413 inequivalent k-points in r²SCAN, which the program refined. With G₁ and G₂ the perfect crystals' ballistic conductances, the specific resistance is 1/G − (1/G₁ + 1/G₂)/2, a formula that takes the arriving electrons' directions to be randomised. 1 fΩ m² is 10⁻¹⁵ Ω m². Those sizes and methods are of the cell with 1.22 guests per nm². The clean boundary has the same cutoffs, in its own repeat.", "structure_found_by": "The clean boundary is flat, ordered and at 0 K. 9,263 trials on interatomic potentials, ranked by the learned potential PET-MAD, proposed its forms, at the crystal's own composition. r²SCAN relaxed the best in a periodic bicrystal, whose boundaries are about 13 Å apart, and this is the lowest that ended soundly, or the simplest that ties with it. It was then set between two perfect crystals at r²SCAN's lattice, which were held at the offset of that bicrystal's grains, and r²SCAN relaxed the 19 Å between them again, in a slab with about 7 Å or more of each. At 0.61 guests per nm², a learned potential proposed the guest's sites, r²SCAN relaxed 6 of them, and the lowest sound one was taken. Each denser cell starts from that site in a smaller repeat, with no new search, so it needn't be the lowest form at its coverage, and whether it would form wasn't calculated. Every cell was relaxed as a bicrystal with guests at one of its two boundaries, whose grains could part and slide, and then between perfect crystals as the clean one was. The guests are an ordered array, and not a random one. The dilute guest had no moment over 0.1 μB, so no cell has spin.", "tests": "On 15 ordered grain boundaries in 11 conductors, 25 Å of each crystal in the slab changed the resistance by at most 0.5%. Relaxing a region about 10 Å thicker around each of those boundaries changed its resistance by at most 2%. As a second code, SIESTA with TBtrans repeated 200 of our smaller ordered boundaries in PBEsol, on the same structures and by the same formula. Of those, 95 had a guest, and 183 were drawn at random. It gave no result on 2 more. Our DFT code's whole resistance differed from SIESTA's by a median 1.3%, and by at most 20%. In seven null tests, in which the guest was the host's own atom in a shaken supercell, the resistance came within 1.5% of the clean boundary's, and our margin for a real change is twice that. Without the refined run, what the guests add in the main method moved by a median 0.2% of the clean boundary's resistance, and by at most 3%, in 51 cells of 19 cases. A null test at copper's coherent twin was then 3.6% off, so without that run the margin is 7% at a boundary that reflects under a tenth.", "lab_check": "We found no usable measurement of what a known amount of an impurity adds to a boundary's resistance. On elemental metals' clean boundaries this method missed its lab check, as in earlier studies, since real polycrystals resisted up to several times as much.", "the_dilute_site": {"about": "In r²SCAN, PBEsol and RPBE, on r²SCAN's structures, scaled to each method's lattice, at a fixed length and at 0 K. A negative energy favours the boundary over the guest's lowest such site in the bulk. In 20 tests, twice the area moved such an energy by about 0.04 eV on average (3 to 6% of the mean size), and by 0.2 eV at most. The lab check above isn't of these energies.", "sort": "in place of Sc", "distance_from_the_boundary's_plane_A": 1.21, "segregation_energy_eV": {"r²SCAN": -1.48, "PBEsol": -1.41, "RPBE": -1.25}}, "by_coverage": [{"guests_per_nm2": 0.61, "guests'_spacing_along_their_rows_and_between_those_A": [13.6, 12.1], "doubts": ["Some of these results are doubtful; see the notes after them."], "results": {"r²SCAN": {"specific_resistance_fOhm_m2": 1.81, "conductance_per_fOhm_m2": 0.2788, "perfect_crystal's_ballistic_conductance_per_fOhm_m2": 0.562, "percent_of_channels_reflected": 50.4, "program's_estimate_of_the_k_sum's_error_in_the_conductance_percent": 0.7}, "PBEsol": {"specific_resistance_fOhm_m2": 1.78, "conductance_per_fOhm_m2": 0.2816, "perfect_crystal's_ballistic_conductance_per_fOhm_m2": 0.564, "percent_of_channels_reflected": 50.1, "program's_estimate_of_the_k_sum's_error_in_the_conductance_percent": 0.8}, "LAK": {"specific_resistance_fOhm_m2": 1.81, "conductance_per_fOhm_m2": 0.2786, "perfect_crystal's_ballistic_conductance_per_fOhm_m2": 0.561, "percent_of_channels_reflected": 50.4, "program's_estimate_of_the_k_sum's_error_in_the_conductance_percent": 0.7}}, "clean_boundary's_specific_resistance_fOhm_m2": {"r²SCAN": 1.78, "PBEsol": 1.74, "LAK": 1.77}, "added_resistance_fOhm_m2": {"r²SCAN": 0.03, "PBEsol": 0.04, "LAK": 0.03}, "added_as_percent_of_the_clean": {"r²SCAN": 2, "PBEsol": 2, "LAK": 2}, "agreement": "The change is within our margin of 3% in every method.", "in_r²SCAN": {"guest's_neighbours_within_1.25_times_its_shortest_bonds_A": {"Al": [2.65, 2.65, 2.69, 2.69, 2.92, 2.92, 3.14, 3.14], "Sc": [2.92, 2.92, 2.92]}, "widening_over_the_clean_boundary_A": -0.01, "grains'_slide_from_the_start_A": 0.1, "largest_change_in_a_distance_under_3.5_A_from_the_start_A": 0.05, "guest's_Bader_charge_e": -0.9}, "notes_on_the_results": {"doubts": ["In r²SCAN and PBEsol and LAK this cell or the clean one lacks the second, refined self-consistent run, so their difference is less sure.", "In the transmission's longer slab r²SCAN leaves a force of 0.11 eV/Å on a relaxed atom."]}}, {"guests_per_nm2": 1.22, "guests'_spacing_along_their_rows_and_between_those_A": [7.1, 11.6], "doubts": ["Some of these results are doubtful; see the notes after them."], "results": {"r²SCAN": {"specific_resistance_fOhm_m2": 1.7, "conductance_per_fOhm_m2": 0.2871, "perfect_crystal's_ballistic_conductance_per_fOhm_m2": 0.562, "percent_of_channels_reflected": 48.9, "program's_estimate_of_the_k_sum's_error_in_the_conductance_percent": 0.8}, "PBEsol": {"specific_resistance_fOhm_m2": 1.7, "conductance_per_fOhm_m2": 0.2884, "perfect_crystal's_ballistic_conductance_per_fOhm_m2": 0.565, "percent_of_channels_reflected": 48.9, "program's_estimate_of_the_k_sum's_error_in_the_conductance_percent": 0.7}, "LAK": {"specific_resistance_fOhm_m2": 1.71, "conductance_per_fOhm_m2": 0.2867, "perfect_crystal's_ballistic_conductance_per_fOhm_m2": 0.561, "percent_of_channels_reflected": 48.9, "program's_estimate_of_the_k_sum's_error_in_the_conductance_percent": 0.8}}, "clean_boundary's_specific_resistance_fOhm_m2": {"r²SCAN": 1.78, "PBEsol": 1.74, "LAK": 1.77}, "added_resistance_fOhm_m2": {"r²SCAN": -0.08, "PBEsol": -0.04, "LAK": -0.07}, "added_as_percent_of_the_clean": {"r²SCAN": -4, "PBEsol": -2, "LAK": -4}, "agreement": "The change is within our margin of 3% in some of the methods.", "in_r²SCAN": {"guest's_neighbours_within_1.25_times_its_shortest_bonds_A": {"Al": [2.63, 2.63, 2.78, 2.78, 2.87, 2.87, 3.05, 3.05], "Sc": [2.92, 2.92, 3.06]}, "widening_over_the_clean_boundary_A": -0.02, "grains'_slide_from_the_start_A": 0.41, "largest_change_in_a_distance_under_3.5_A_from_the_start_A": 0.45, "guest's_Bader_charge_e": -0.85}, "notes_on_the_results": {"doubts": ["From its start at the searched site the grains slid by 0.4 Å, and neighbours' distances changed by up to 0.5 Å. So the boundary has changed its form, and the added resistance includes that.", "In r²SCAN and PBEsol and LAK this cell or the clean one lacks the second, refined self-consistent run, so their difference is less sure.", "In the transmission's longer slab r²SCAN leaves a force of 0.11 eV/Å on a relaxed atom."]}}], "the_boundary": {"about": "In r²SCAN, for the clean boundary in the periodic bicrystal. A bond joins unlike atoms within 3.61 Å. An atom is disturbed if its neighbours lie, as a root mean square, over a tenth of the shortest bond from their places in either grain.", "lattice_constants_A": [4.087, 4.087, 4.087], "energy_J_m2": 0.94, "excess_volume_A3_per_A2": 0.29, "repeat's_area_A2": 81.8, "the_boundary's_plane_is": "no mirror or glide plane", "disturbed_atoms_per_nm2": 31.8, "net_bonds_missing_per_nm2": 4.9, "shortest_distances_A": {"bicrystal": {"Al–Al": 2.67, "Al–Sc": 2.76, "Sc–Sc": 3.05}, "bulk": {"Al–Al": 2.89, "Al–Sc": 2.89, "Sc–Sc": 4.09}}}, "structure_at_1.22_guests_per_nm2": {"guest's_place_among_the_atoms_between_counted_from_0": 51, "repeat_in_the_plane_A": [[11.5587, 0.0, 0.0], [0.0, 7.0782, 0.0]], "lower_crystal": {"fills_the_heights_below_A": 3.114, "vectors_A": [[5.7793, 0.0, 0.0], [0.0, 7.0782, 0.0], [-2.8897, 2.3594, 1.6684]], "atoms_A": [["Sc", 5.779, 2.251, 6.033], ["Al", 4.335, 2.251, 8.536], ["Al", 7.224, 2.251, 8.536], ["Al", 5.779, 4.611, 7.702]]}, "atoms_between_A": [["Al", 1.451, 2.256, 3.526], ["Al", 4.329, 2.256, 3.526], ["Al", 7.229, 2.256, 3.526], ["Al", 10.108, 2.256, 3.526], ["Al", 0.0, 6.956, 4.371], ["Al", 5.779, 6.958, 4.371], ["Sc", 8.67, 6.964, 4.36], ["Sc", 2.889, 6.964, 4.36], ["Al", 10.116, 4.614, 5.217], ["Al", 1.443, 4.614, 5.217], ["Al", 4.337, 4.614, 5.217], ["Al", 7.222, 4.614, 5.217], ["Al", 8.669, 2.257, 6.009], ["Al", 2.89, 2.257, 6.009], ["Sc", 5.779, 2.246, 6.016], ["Sc", 0.0, 2.246, 6.013], ["Al", 10.109, 6.952, 6.874], ["Al", 1.45, 6.952, 6.874], ["Al", 4.329, 6.952, 6.874], ["Al", 7.23, 6.952, 6.874], ["Al", 0.0, 4.602, 7.748], ["Al", 5.779, 4.603, 7.752], ["Sc", 2.892, 4.61, 7.79], ["Sc", 8.667, 4.61, 7.79], ["Al", 10.114, 2.229, 8.459], ["Al", 1.445, 2.229, 8.459], ["Al", 7.228, 2.231, 8.46], ["Al", 4.331, 2.231, 8.46], ["Sc", 5.779, 6.982, 9.365], ["Sc", 0.0, 6.969, 9.369], ["Al", 8.67, 6.952, 9.41], ["Al", 2.889, 6.952, 9.41], ["Al", 1.453, 4.714, 10.526], ["Al", 10.106, 4.714, 10.526], ["Al", 7.232, 4.73, 10.559], ["Al", 4.327, 4.73, 10.559], ["Sc", 8.68, 2.308, 10.811], ["Sc", 2.879, 2.308, 10.811], ["Al", 5.78, 2.306, 10.87], ["Al", 0.0, 2.272, 10.878], ["Al", 4.308, 0.047, 11.92], ["Al", 7.251, 0.047, 11.92], ["Al", 1.442, -0.001, 11.942], ["Al", 10.117, -0.001, 11.942], ["Al", 7.184, 2.821, 13.073], ["Al", 4.375, 2.821, 13.073], ["Al", 10.186, 2.892, 13.077], ["Al", 1.373, 2.892, 13.077], ["Al", 5.78, 5.318, 13.641], ["Sc", 8.657, 5.222, 13.702], ["Sc", 2.903, 5.222, 13.702], ["Cu", 0.0, 5.498, 13.85], ["Al", 10.163, 0.51, 14.624], ["Al", 1.397, 0.51, 14.624], ["Al", 4.365, 0.517, 14.642], ["Al", 7.195, 0.517, 14.641], ["Al", 2.88, 2.898, 15.47], ["Al", 8.679, 2.898, 15.47], ["Sc", 5.78, 2.919, 15.502], ["Sc", 0.0, 2.924, 15.514], ["Al", 1.42, 5.284, 16.234], ["Al", 10.14, 5.284, 16.234], ["Al", 4.336, 5.271, 16.26], ["Al", 7.223, 5.271, 16.26], ["Al", 5.78, 0.512, 17.122], ["Sc", 2.885, 0.526, 17.134], ["Sc", 8.674, 0.526, 17.134], ["Al", 0.0, 0.522, 17.128], ["Al", 4.332, 2.886, 17.969], ["Al", 7.228, 2.886, 17.969], ["Al", 10.112, 2.892, 17.97], ["Al", 1.448, 2.892, 17.97], ["Al", 2.887, 5.244, 18.783], ["Al", 8.672, 5.244, 18.783], ["Sc", 0.0, 5.248, 18.785], ["Sc", 5.78, 5.244, 18.78], ["Al", 4.337, 0.519, 19.636], ["Al", 1.443, 0.522, 19.637], ["Al", 10.116, 0.522, 19.637], ["Al", 7.222, 0.519, 19.636], ["Al", 5.78, 2.883, 20.472], ["Al", 0.0, 2.886, 20.474], ["Sc", 8.67, 2.883, 20.463], ["Sc", 2.889, 2.883, 20.463], ["Al", 7.229, 5.246, 21.3], ["Al", 4.33, 5.246, 21.3], ["Al", 1.449, 5.246, 21.302], ["Al", 10.111, 5.246, 21.302], ["Al", 8.669, 0.526, 22.139], ["Al", 2.89, 0.526, 22.139], ["Sc", 0.0, 0.525, 22.135], ["Sc", 5.78, 0.525, 22.135]], "upper_crystal": {"fills_the_heights_above_A": 22.56, "vectors_A": [[-5.7793, 0.0, 0.0], [0.0, -7.0782, 0.0], [2.8897, -2.3594, 1.6684]], "atoms_A": [["Sc", 5.78, 5.25, 18.806], ["Al", 7.224, 5.25, 21.309], ["Al", 4.335, 5.25, 21.309], ["Al", 5.78, 2.89, 20.475]]}}, "run_times": ["r²SCAN relaxation between two leads, in our DFT code (156 atoms): 12 s on one H200.", "r²SCAN relaxation of a bicrystal and its third vector, in our DFT code, 2 runs (120 to 240 atoms): 11 to 19 s each on one H100.", "r²SCAN relaxation of a bicrystal and its third vector, in our DFT code, 2 runs (120 to 240 atoms): 41 to 144 s each on 32 vCPUs (AMD EPYC 9755, Intel Xeon).", "r²SCAN relaxation between two leads, in our DFT code, 2 runs (156 to 312 atoms): 18 to 20 s each on one H100.", "r²SCAN transmission in our DFT code, 2 runs (236 to 472 atoms): 149 to 2,185 s each on one H100.", "PBEsol transmission in our DFT code, 2 runs (236 to 472 atoms): 117 to 449 s each on one H100.", "LAK transmission in our DFT code (472 atoms): 4,010 s on one H100.", "LAK transmission in our DFT code, 2 runs (236 atoms): 2,764 to 33,502 s each on 32 vCPUs (AMD EPYC, Intel Xeon).", "r²SCAN transmission in our DFT code (236 atoms): 2,503 s on 32 vCPUs (AMD EPYC).", "PBEsol transmission in our DFT code (236 atoms): 2,410 s on 32 vCPUs (AMD EPYC)."]}